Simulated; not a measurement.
{"formula": "La2AlCrO6", "space_group": "C2/m", "property": "altermagnetism and spin splitting", "method": {"name": "r²SCAN+U (U = 1 eV on Cr)", "program": "dft", "known_error": "Its classing of a given order agreed with a second analysis for all 137 antiferromagnets in our tests, so it is as sure as the calculated order and structure."}, "notes": ["The remaining notes are on the crystal's structure and ground state.", "In our tests on oxides, the gap in r²SCAN with a U missed measured ones by 0.5 eV on average, and was about as often too wide as too narrow.", "r²SCAN+U can choose the wrong magnetic order, or give one to a crystal that really has none."], "caution": "The crystal's structure or ground state is in some doubt; see the notes after the results.", "values": {"is_altermagnet": false, "largest_spin_moment_within_a_sphere_μB": 2.38}, "structure": {"cell": {"a": 9.405, "b": 5.421, "c": 5.466, "beta": 125.47}, "sites": [["La", "4i", 0.2501, 0, 0.7532], ["Al", "2a", 0, 0, 0], ["Cr", "2d", 0, 0.5, 0.5], ["O", "4i", 0.2449, 0, 0.304], ["O", "8j", 0.0312, 0.2455, 0.7866]], "relaxed_in": "r²SCAN+U (U = 1 eV on Cr)", "starting_structure": "a calculated one from the Alexandria database"}, "ground_state": {"method": "r²SCAN+U", "program": "dft", "energy_above_hull_meV_per_atom": 5, "magnetic_order": "antiferromagnetic"}, "notes_on_the_results": {"notes": ["In the calculated order, spins are opposed in 3/5 of the Cr–Cr pairs at 5.43 Å and in all at 5.47 Å. The real crystal's pattern can be another.", "It isn't an altermagnet, since a translation takes one spin's atoms to the other's, which makes the two spins' bands the same at every k-point. None of the orders that were searched is one.", "The remaining notes are on the crystal's structure and ground state.", "The crystal's relaxation began in space group P2_1/c with 20 atoms in the primitive cell, and ended within 0.03 Å of the higher symmetry of space group C2/m.", "In its magnetic order, a distortion shifts atoms by up to 0.01 Å, which is averaged out in the structure that is given."]}}